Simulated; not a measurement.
{"formula": "Li4CrNbTe2O12", "space_group": "P1", "property": "band gap", "method": {"name": "HSE06, without phonons or spin–orbit coupling, but for the values that name the coupling", "program": "dft", "known_error": "In our tests on 44 magnetic insulators of 3d metals, HSE06 missed the measured gap, mostly an edge of absorption, by 0.7 eV on average, and was usually too wide."}, "notes": ["Whether the gap is direct is left open, since the calculated cell is nearly 2 copies of a smaller one, whose bands it folds together.", "Excitations within a partly filled d shell can absorb light far below this gap.", "That is with the moments along c, and is only an estimate, since a magnet's band edges may be other states in the two methods.", "The remaining notes are on the crystal's structure and ground state.", "r²SCAN can choose the wrong magnetic order, or give one to a crystal that really has none."], "caution": "The crystal's structure or ground state is in some doubt; see the notes after the results.", "structure": {"cell": {"a": 5.073, "b": 5.37, "c": 7.39, "alpha": 94.4, "beta": 90.07, "gamma": 90.01}, "sites": [["Li", "1a", 0, 0, 0], ["Li", "1a", 0.0034, 0.0243, 0.4628], ["Li", "1a", 0.4983, 0.5445, 0.9913], ["Li", "1a", 0.5042, 0.66, 0.4049], ["Cr", "1a", 0.0032, 0.5901, 0.1933], ["Nb", "1a", 0.5019, 0.1033, 0.7002], ["Te", "1a", 0.0016, 0.5952, 0.6918], ["Te", "1a", 0.5056, 0.1048, 0.1968], ["O", "1a", 0.1271, 0.616, 0.9341], ["O", "1a", 0.18, 0.2875, 0.6265], ["O", "1a", 0.1995, 0.9177, 0.2508], ["O", "1a", 0.3043, 0.7911, 0.6242], ["O", "1a", 0.3304, 0.4159, 0.2466], ["O", "1a", 0.3733, 0.1093, 0.9462], ["O", "1a", 0.6275, 0.0956, 0.4434], ["O", "1a", 0.6856, 0.4227, 0.757], ["O", "1a", 0.6908, 0.8005, 0.1311], ["O", "1a", 0.8056, 0.2848, 0.1225], ["O", "1a", 0.8196, 0.9133, 0.7519], ["O", "1a", 0.8769, 0.6165, 0.4505]], "relaxed_in": "r²SCAN", "starting_structure": "a calculated one from the Alexandria database"}, "values": {"band_gap_eV": 2.76, "gap_type": null, "least_direct_gap_eV": null, "band_gap_with_spin_orbit_eV": 2.76}, "ground_state": {"method": "r²SCAN", "program": "dft", "energy_above_hull_meV_per_atom": 24, "band_gap_eV": 1.26, "band_gap_with_spin_orbit_eV": 1.26, "magnetic_order": "ferromagnetic", "kind_of_order_is_decided_in_this_method": false}, "notes_on_the_results": {"notes": ["Spin–orbit coupling doesn't change the gap in r²SCAN on this structure, and so is taken not to change HSE06's.", "The remaining notes are on the crystal's structure and ground state.", "The magnetic order is undecided, since the lowest states are too close to rank with confidence."]}, "run_times": {"this_property": ["HSE06 single point (20 atoms, 32 k-points, spin-polarised): 78 s on 16 vCPUs (Intel Xeon)."]}}